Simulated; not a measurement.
{"formula": "Cu3Zn2Si", "space_group": "P6_3/mmc", "property": "optical response and colour of a metal", "method": {"name": "r²SCAN", "program": "dft", "known_error": "In our tests on 21 metals, its reflectance near 633 nm missed the measured one by 4 percentage points in the median, but by 19 to 28 in copper, TiN and AuAl₂, and in an earlier test by 38 in VN."}, "notes": ["The spectrum is that of independent particles, without local fields or spin–orbit coupling. The free electrons' damping isn't calculated, but taken as 0.1 eV. The transitions between bands are smeared by 0.1 eV, and their lifetimes, which would smooth peaks and dips, are left out.", "A reflectance is a flat surface's at normal incidence, and the colour is that of its mirror reflection in daylight. They and ε are means over polarisations. The film is free-standing and has that mean ε, and the sunlight is AM1.5G. The sphere is far smaller than the wavelength, and a value for a range is a mean over photon energy.", "r²SCAN puts the filled d bands of Cu too high, so any transitions from them begin too low, in a true metal by some tenths of an eV.", "The lowest plasmon is taken as the first energy at which ε₁ rises through zero with an ε₂ under 2, or under 5 if that zero is sharp. The strongest peak of energy loss can lie far higher. Over 8 eV ε₁ often grazes zero, so the plasmon can be many eV wide, and another zero could have counted. Its energy hasn't been tested against measurement."], "structure": {"cell": {"a": 4.874, "c": 7.466}, "sites": [["Cu", "6h", 0.1698, 0.3396, 0.25], ["Zn", "4f", "1/3", "2/3", 0.563], ["Si", "2a", 0, 0, 0]], "relaxed_in": "r²SCAN", "starting_structure": "a calculated one from the Alexandria database"}, "values": {"unscreened_plasma_energy_of_free_electrons_eV": 6.02, "least_unscreened_plasma_energy_over_polarisations_eV": 5.57, "polarisation_of_plasmon_and_onset": "along c", "lowest_plasmon_eV": 16.26, "interband_onset_eV": null, "reflectance_percent": {"450 nm": 69, "550 nm": 67, "633 nm": 66, "650 nm": 65}, "permittivity_at_633_nm": {"ε1": -4.7, "ε2": 37}, "interband_ε2": {"0.5 eV": 35, "0.75 eV": 25, "1 eV": 20, "1.25 eV": 31, "1.5 eV": 37, "2 eV": 36, "3 eV": 14, "5 eV": 6.2}, "plasmonic_quality_−ε1/ε2_at_633_nm": 0.13, "colour_CIELAB": {"L*": 86, "a*": -1, "b*": -1, "C*": 1}, "sunlight_absorbed_by_an_opaque_piece_percent": 34, "daylight_through_a_10_nm_film_percent": 12, "width_of_hyperbolic_range_eV": 0.0, "absorption_of_a_small_sphere_in_water_um2_per_um3": {"400 to 700 nm": 10, "700 to 1350 nm": 4.0}, "mean_interband_ε2_from_800_to_2500_nm": 28}, "ground_state": {"method": "r²SCAN", "program": "dft", "energy_above_hull_meV_per_atom": 77, "magnetic_order": "none"}, "notes_on_the_results": {"notes": ["The free electrons' plasma energy is 6.02 eV (5.6 across c and 6.8 along c). The plasmon is given for light polarised along c, where the crystal conducts best. That polarisation's ε₁ first rises through zero at 1.38 eV, but with an ε₂ of 35 that is too damped to count as a plasmon. The lowest zero that is sharp, or has little loss, is the plasmon at 16.26 eV.", "Up to 8 eV, the mean ε₂ of the transitions between bands has a local peak of 41 at 1.6 eV. For light polarised along c, the ε₂ of the transitions between bands is already over 1 at 0.3 eV, the lowest energy that is looked at, so no onset is given. A clear window, in which it stays under 1 just above the plasmon, is looked for only where the plasmon lies under 5 eV.", "At 633 nm, depending on the polarisation, it reflects 65% across c and 68% along c, a contrast of 4 points by the unrounded values.", "The absorption of a small sphere of it in water has no strong, clear peak between 0.5 and 5 eV, but rises to 85 μm² per μm³ by 5 eV. The sphere's plasmon needs ε₁ near −3.5 and a small ε₂.", "From 1.57 eV to 1.94 eV, ε₁ is negative for one polarisation and positive for another, and that is the widest of several such stretches. But to count as hyperbolic it has to be larger in size than ε₂ in both, and no such range is 0.05 eV wide. Within that stretch it comes nearest at 1.63 eV, where ε is 4.5 + 40i across c and −5.0 + 45i along c."]}, "run_times": {"this_property": ["r²SCAN single point with independent-particle optics (12 atoms, 486 k-points, 135 bands, k·p interpolation between the k-points): 84 s on 4 vCPUs (AMD EPYC)."]}}